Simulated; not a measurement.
{"formula": "ZrIrIn", "space_group": "Pnma", "property": "Bader charges", "method": {"name": "r²SCAN, with Bader's analysis of the density", "program": "our DFT code", "known_error": "In our tests on over 100 crystals, our DFT code's and VASP's mean charges of an element differed by 0.01 e in the median, and by about 0.3 e at most, in perchlorates, where our DFT code's match a calculation with all the electrons."}, "notes": ["A Bader charge is not an oxidation state: in a salt it's usually smaller, and in an alloy it also counts how the atoms share the space.", "Our own script averages the atoms' charges, and gives any maximum of the density on a bond between two like atoms of a non-metal or metalloid to those atoms.", "Electrons between the atoms, as in an electride, count as an atom's unless the density has a maximum there.", "The values leave out spin–orbit coupling."], "caution": "The crystal's structure or ground state is in some doubt; see the notes after the results.", "structure": {"cell": {"a": 6.655, "b": 4.407, "c": 8.062}, "sites": [["Zr", "4c", 0.0179, 0.25, 0.1672], ["Ir", "4c", 0.2233, 0.25, 0.8906], ["In", "4c", 0.1399, 0.25, 0.5642]], "relaxed_in": "r²SCAN", "starting_structure": "a calculated one from the Alexandria database"}, "values": {"mean_charges_e": {"Zr": 1.66, "Ir": -1.91, "In": 0.25}, "mean_basin_volumes_Å3": {"Zr": 14.6, "Ir": 25.9, "In": 18.5}}, "ground_state": {"method": "r²SCAN", "program": "our DFT code", "energy_above_hull_meV_per_atom": 24, "magnetic_order": "none"}, "notes_on_the_results": {"notes": ["The remaining notes are on the crystal's structure and ground state.", "Another structure of this formula, one from OQMD in space group P-62m, lies 20 meV per atom below the crystal."]}, "run_times": {"this_property": ["Our DFT code, r²SCAN single point with Bader charges (12 atoms, 400 k-points): 16 s on 16 vCPUs (Intel Xeon)."]}}